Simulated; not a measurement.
{"formula": "Sc4Ag3Zn", "space_group": "P4/mmm", "property": "optical response and colour of a metal", "method": {"name": "r²SCAN", "program": "dft", "known_error": "In our tests on 21 metals, its reflectance near 633 nm missed the measured one by 4 percentage points in the median, but by 19 to 28 in copper, TiN and AuAl₂, and in an earlier test by 38 in VN."}, "notes": ["The spectrum is that of independent particles, without local fields or spin–orbit coupling. The free electrons' damping isn't calculated, but taken as 0.1 eV. The transitions between bands are smeared by 0.1 eV, and their lifetimes, which would smooth peaks and dips, are left out.", "A reflectance is a flat surface's at normal incidence, and the colour is that of its mirror reflection in daylight. They and ε are means over polarisations. The film is free-standing and has that mean ε, and the sunlight is AM1.5G. The sphere is far smaller than the wavelength, and a value for a range is a mean over photon energy. The dip is the lowest clear local minimum from 390 to 750 nm, and its place is only rough.", "r²SCAN puts the filled d bands of Ag too high, so any transitions from them begin too low, in a true metal by some tenths of an eV.", "The lowest plasmon is taken as the first energy at which ε₁ rises through zero with an ε₂ under 2, or under 5 if that zero is sharp. The strongest peak of energy loss can lie far higher. Over 8 eV ε₁ often grazes zero, so the plasmon can be many eV wide, and another zero could have counted. Its energy hasn't been tested against measurement."], "values": {"unscreened_plasma_energy_of_free_electrons_eV": 4.31, "least_unscreened_plasma_energy_over_polarisations_eV": 3.61, "polarisation_of_plasmon_and_onset": "across c", "lowest_plasmon_eV": 11.63, "interband_onset_eV": null, "reflectance_percent": {"450 nm": 41, "550 nm": 36, "633 nm": 46, "650 nm": 48}, "permittivity_at_633_nm": {"ε1": -2.3, "ε2": 8.2}, "dip_in_reflectance": {"wavelength_nm": 540, "reflectance_percent": 36}, "interband_ε2": {"0.5 eV": 78, "0.75 eV": 24, "1 eV": 14, "1.25 eV": 12, "1.5 eV": 11, "2 eV": 7.8, "3 eV": 8.3, "5 eV": 6.9}, "plasmonic_quality_−ε1/ε2_at_633_nm": 0.28, "colour_CIELAB": {"L*": 68, "a*": 7, "b*": -2, "C*": 8}, "sunlight_absorbed_by_an_opaque_piece_percent": 43, "daylight_through_a_10_nm_film_percent": 46, "width_of_hyperbolic_range_eV": 0.0, "absorption_of_a_small_sphere_in_water_um2_per_um3": {"400 to 700 nm": 25, "700 to 1350 nm": 9.6}, "mean_interband_ε2_from_800_to_2500_nm": 21}, "structure": {"cell": {"a": 3.392, "c": 13.594}, "sites": [["Sc", "2g", 0, 0, 0.1266], ["Sc", "2g", 0, 0, 0.3808], ["Ag", "1c", 0.5, 0.5, 0], ["Ag", "2h", 0.5, 0.5, 0.255], ["Zn", "1d", 0.5, 0.5, 0.5]], "relaxed_in": "r²SCAN", "starting_structure": "a calculated one from the Alexandria database"}, "ground_state": {"method": "r²SCAN", "program": "dft", "energy_above_hull_meV_per_atom": 0, "magnetic_order": "none"}, "notes_on_the_results": {"notes": ["The free electrons' plasma energy is 4.31 eV (4.6 across c and 3.6 along c). The plasmon is given for light polarised across c, where the crystal conducts best. That polarisation's ε₁ first rises through zero at 2.18 eV, but with an ε₂ of 7.8 that is too damped to count as a plasmon. The lowest zero that is sharp, or has little loss, is the plasmon at 11.63 eV.", "Up to 8 eV, the mean ε₂ of the transitions between bands has local peaks of 9.8 at 2.6 eV and 11 at 6.4 eV. For light polarised across c, the ε₂ of the transitions between bands is already over 1 at 0.3 eV, the lowest energy that is looked at, so no onset is given. A clear window, in which it stays under 1 just above the plasmon, is looked for only where the plasmon lies under 5 eV.", "At 633 nm, depending on the polarisation, it reflects 47% across c and 44% along c, a contrast of 2 points by the unrounded values.", "Between 0.5 and 5 eV, a small sphere of it in water absorbs with its most prominent peak at 3.94 eV, where its cross-section for each volume is 54 μm² per μm³ and ε is −0.36 + 5.5i for the polarisation that absorbs most. The sphere's plasmon needs ε₁ near −3.5 and a small ε₂.", "From 3.82 eV to 4.00 eV, ε₁ is negative for one polarisation and positive for another, and that is the widest of several such stretches. But to count as hyperbolic it has to be larger in size than ε₂ in both, and no such range is 0.05 eV wide. Within that stretch it comes nearest at 3.89 eV, where ε is −0.53 + 6.0i across c and 0.50 + 5.3i along c."]}, "run_times": {"this_property": ["r²SCAN single point with independent-particle optics (8 atoms, 392 k-points, 66 empty bands): 34 min on 4 vCPUs (AMD EPYC)."]}}